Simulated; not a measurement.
{"step": "CH3CCHC(CH3)O* → CH3CCHCCH3* + O*", "face": "CoSi(100)", "about": "Part of a network of reactions for the thermal atomic layer deposition of CoSi on itself. The slab was cut from the crystal at rev-vdW-DF2's lattice (a = 4.419 Å), and is 7.5 Å thick, with its lowest 50% of atoms held and Co and Si outermost. In rev-vdW-DF2 it had the lowest surface energy, by only 1 to 3%, of 29 endings of 6 low-index faces that aren't polar, each in its smallest cell, at chemical potentials midway between those of the film's equilibria with its two neighbouring solids. In rev-vdW-DF2's tests of this slab with Cl, CO and an adatom, a finer k-mesh than the energies' moved an energy of adsorption by up to 0.008 eV (0.5%), a wider cell (where the site was the same) by 0.005 eV (0.3%), and more held layers by 0.01 eV (0.7%), where the percentages are of those energies' mean size. The clean slab has no moment in rev-vdW-DF2, but r²SCAN+rVV10 has a magnetic state that is 20 meV an atom lower, which isn't used.", "method": "Plane-wave PAW DFT in our DFT code. rev-vdW-DF2 made the structures and vibrations, from starts that learned potentials proposed, and r²SCAN+rVV10, optB88-vdW and RPBE are single points on those structures. optB88-vdW is close kin to rev-vdW-DF2, so their agreement shows little, and RPBE has no dispersion, so it binds large fragments too weakly. A star marks what is adsorbed. Each fragment is alone in its cell on a clean face, where a film that grows is crowded and rough. Energies are electronic, with no zero-point energy unless they say so. The slab is Co48Si48, with its lowest 48 atoms held, in a cell of 1.17 nm² by 25 Å, with a dipole correction. Its k-mesh is 2×2 shifted for structures and 3×3 for energies, which are extrapolated from a Gaussian smearing of 0.2 eV. Each energy had a search for lower electronic states. rev-vdW-DF2's also tested for a magnet, and the other methods have spin only where it found one. Wavenumbers are with the slab held still, so by the reduced mass the stretch of a bond to one of its atoms is too low, by up to about half where that atom is much the lighter. Reactants and products are each at their lowest found, and apart, from runs that aren't among those timed here. Atoms count as bonded within 1.22 times the sum of their covalent radii plus 0.1 Å, and hollows of different stacking aren't told apart.", "search": "The learned potential PET-MAD began 18 scans and 40 guesses with the bonds half made, and refined the lowest, which it also tried at 24 other places. Another learned potential climbed from 32 copies of the lowest tops. DFT tried 1 of the lowest paths, and a lower one may exist. Moves between sites and conformers are taken to be faster than the step. One calculator jumped between all these structures, which is the likely cause of any warning on its trajectory's energy.", "known_errors": ["Against 15 barriers of small molecules on Ru, Rh, Ir and NiAl, derived from measurements (three are those of functionals that match molecular beams, one of them RPBE), the mean absolute error was 0.41 eV (46% of the mean size) in rev-vdW-DF2, 0.50 (55%) in r²SCAN+rVV10, 0.35 (39%) in optB88-vdW and 0.16 (18%) in RPBE. On average rev-vdW-DF2 put the 7 from the gas 0.56 eV (77%) too low, the 5 splittings on the surface 0.29 eV (31%) too low and the 3 recombinations 0.28 eV (22%) too high. In rev-vdW-DF2, 29 differences between them of over 0.2 eV (0.87 on average) were 58% off, and 86% had the right sign. So rev-vdW-DF2 missed our pass mark (0.2 eV and 25%, with differences under 50% off and 85% right in sign). RPBE met it. Trends between faces are barely tested. No measured case had a halogen, a precursor or a large ligand, or was on Mo or a silicide.", "A random 162 steps were searched again on PET-MAD alone, about three times as hard and from another seed. In rev-vdW-DF2 its top was over 0.1 eV lower (about 14% of a typical barrier) in 24, and that much higher in 11. Only 10 of the lower ones were converged saddles that lead to the products, and those were at most 0.5 eV lower.", "As a test of the program alone, VASP made r²SCAN+rVV10 single points on the same structures for 1099 steps of smaller fragments without spin. Its barriers differed from our DFT code's by a mean 0.004 eV (0.6% of their mean size), and by at most 0.03."], "outcome": "The top is a saddle that was converged on DFT's forces, with a negative curvature along its mode. DFT relaxations from its two sides gave the structures before and after it. Those could stop at 0.05 eV/Å, so either may be a shelf and no true minimum.", "top_above_the_reactants_eV": {"rev-vdW-DF2": 0.56, "r²SCAN+rVV10": 0.6, "optB88-vdW": 0.51, "RPBE": 0.47, "range": "0.13 eV, 24% of their mean size (0.09 eV without RPBE)"}, "reaction_energy_eV": {"rev-vdW-DF2": -0.05, "r²SCAN+rVV10": 0.0, "optB88-vdW": -0.13, "RPBE": -0.04, "range": "0.13 eV, of values near zero (0.13 eV without RPBE)", "signs": "too near zero to tell"}, "rates": {"about": "By transition-state theory, at kT/h over the highest in free energy of the top and the two sides, with no tunnelling, diffusion or count of equivalent paths. Where two fragments meet, a constant is per site, and is to be multiplied by both coverages. The adsorbate's atoms vibrate harmonically on a rigid slab, with imaginary modes and those under 50 cm⁻¹ raised to that, which understates the entropy of what is loosely bound.", "°C": [200, 300, 400], "forward": {"rev-vdW-DF2_zero_point_change_to_the_top_eV": -0.04, "rev-vdW-DF2_prefactor_over_the_top_at_300_°C_per_s": "9.4e+12", "log10_rate_constant_per_s": {"rev-vdW-DF2": [7.3, 8.3, 9.1], "r²SCAN+rVV10": [6.9, 8.0, 8.8], "optB88-vdW": [7.8, 8.8, 9.4], "RPBE": [8.3, 9.2, 9.8], "range": [1.4, 1.2, 1.0], "range_without_RPBE": [0.9, 0.8, 0.6]}}, "backward": {"rev-vdW-DF2_zero_point_change_to_the_top_eV": 0.0, "rev-vdW-DF2_prefactor_over_the_top_at_300_°C_per_s": "6.7e+12", "log10_rate_constant_per_s": {"rev-vdW-DF2": [6.2, 7.4, 8.3], "r²SCAN+rVV10": [6.4, 7.6, 8.4], "optB88-vdW": [6.0, 7.2, 8.1], "RPBE": [7.4, 8.4, 9.1], "range": [1.4, 1.2, 1.0], "range_without_RPBE": [0.4, 0.4, 0.3]}}}, "in_rev-vdW-DF2": {"apart": {"CH3CCHC(CH3)O*": "C to 1 Co and 1 Si; C to 1 Co (×2); O to 1 Si", "CH3CCHCCH3*": "C to 1 Co and 1 Si (×2); C to 1 Co", "O*": "O to 1 Co and 2 Si"}, "along_the_path": {"before": {"eV_against_the_top_on_the_structures_mesh": -0.57, "parting_C8–O13_Å": 1.43, "bonded": "C to 1 Co and 1 Si; C to 1 Co (×2); O to 1 Si"}, "top": {"eV_against_the_top_on_the_structures_mesh": 0.0, "parting_C8–O13_Å": 2.1, "bonded": "C to 1 Co and 1 Si; C to 1 Co (×2); O to 1 Co and 1 Si"}, "after": {"eV_against_the_top_on_the_structures_mesh": -0.36, "parting_C8–O13_Å": 3.43, "bonded": "C to 1 Co and 1 Si; C to 1 Co; C to 2 Co; O to 1 Co and 1 Si"}}, "at_the_top": {"bonds_to_the_slab_Å": {"C5–Si(s)": [1.89], "C5–Co(s)": [2.05], "C6–Co(s)": [2.07], "C8–Co(s)": [1.94], "O13–Si(s)": [1.67], "O13–Co(s)": [1.98]}, "own_bonds_Å": {"C1–C5": 1.5, "C5–C6": 1.43, "C6–C8": 1.47, "C8–C9": 1.51}, "bader_charge_e": -2.06, "bader_charges_e": {"C1": 0.04, "C5": -0.76, "C6": -0.11, "C8": -0.12, "C9": 0.02, "O13": -1.26}, "work_function_eV": {"clean": 4.79, "with_it": 4.39}, "d_band_centre_of_the_bonded_atoms_when_clean_eV": -1.15, "moment_of_the_cell_μB": 0.41, "largest_move_of_a_slab_atom_Å": 0.23, "wavenumbers_cm-1": "215i 147 153 161 197 211 256 261 287 332 391 422 482 501 530 644 829 901 941 961 997 1022 1088 1136 1204 1309 1327 1347 1394 1409 1416 1422 2892 2898 2953 2959 2973 2988 2996", "structure_Å": "C1 0.00 0.00 2.55; H2 0.46 -0.55 3.38; H3 -0.78 -0.65 2.12; H4 -0.49 0.90 2.96; C5 1.04 0.37 1.53; C6 1.86 1.53 1.71; H7 1.68 2.21 2.55; C8 3.24 1.33 1.27; C9 4.15 0.83 2.37; H10 5.22 0.82 2.10; H11 3.85 -0.21 2.59; H12 4.00 1.42 3.29; O13 4.10 3.24 1.32; Si(s) 1.70 -0.67 0.09; Co(s) 0.72 1.68 -0.01; Co(s) 3.30 0.99 -0.64; Si(s) 4.99 2.58 0.06; Co(s) 3.78 4.75 0.07"}}, "doubts": ["Some of these results are doubtful; see the notes after them."], "notes_on_the_results": {"doubts": ["The top has a moment, but r²SCAN+rVV10 would make the whole slab a magnet. So that method ran without spin, and its energy includes rev-vdW-DF2's change with spin, of -0.01 eV."]}, "run_times": ["a search for a fragment's poses with the learned potential PET-MAD (109 atoms): 1,213 s on 16 vCPUs (AMD EPYC).", "a search for a step's saddles with the learned potential PET-MAD (109 atoms): 1,391 s on 16 vCPUs (AMD EPYC).", "rev-vdW-DF2 search for a saddle and its ends in our DFT code, with the learned potential PET-MAD choosing the steps (109 atoms): 878 s on 16 vCPUs (AMD EPYC).", "rev-vdW-DF2 relaxation of a slab in our DFT code (96 atoms): 26 s on 16 vCPUs (AMD EPYC).", "rev-vdW-DF2 single point on a slab in our DFT code, with a search for lower electronic states, 4 runs (96 to 109 atoms): 18 to 958 s each on 16 vCPUs (AMD EPYC).", "r²SCAN+rVV10 single point on a slab in our DFT code, with a search for lower electronic states, 2 runs (96 to 109 atoms): 173 to 279 s each on 16 vCPUs (AMD EPYC).", "optB88-vdW single point on a slab in our DFT code, with a search for lower electronic states (96 atoms): 42 s on 16 vCPUs (AMD EPYC).", "RPBE single point on a slab in our DFT code, with a search for lower electronic states (96 atoms): 36 s on 16 vCPUs (AMD EPYC).", "searches for saddles and their ends with a learned potential, and not DFT (109 atoms): 20 s on one shared H100.", "optB88-vdW single point on a slab in our DFT code, with a search for lower electronic states (109 atoms): 1,216 s on 32 vCPUs (Intel Xeon).", "RPBE single point on a slab in our DFT code, with a search for lower electronic states (109 atoms): 575 s on 32 vCPUs (Intel Xeon).", "rev-vdW-DF2 force constants of an adsorbate by finite differences in our DFT code, 3 runs (109 atoms): 523 to 763 s each on 16 vCPUs (AMD EPYC)."]}